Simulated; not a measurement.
{"formula": "LiAuI6", "space_group": "P-1", "property": "electric field gradients and quadrupole couplings", "method": {"name": "r²SCAN+rVV10", "program": "dft", "known_error": "These runs use's own PAW data, which differ from the ground state's."}, "notes": ["The gradients are for atoms at rest. Vzz is the tensor's principal value of largest size. A coupling is the size of eQVzz/h, for the isotope's tabulated quadrupole moment Q (Stone, IAEA, INDC(NDS)-0833, 2021). A site's number counts its element's sites in the structure's order.", "Spin–orbit coupling is left out, which can move the gradients at and beside Au and I. In our tests it moved some heavy elements' by next to nothing, and Bi's in Bi₂Se₃ by over half.", "The remaining notes are on the crystal's structure and ground state.", "With spin–orbit coupling a gap in r²SCAN+rVV10 is usually too narrow, so it needn't be nearer the real one than the gap without."], "caution": "The crystal's structure or ground state is in some doubt; see the notes after the results.", "structure": {"cell": {"a": 4.409, "b": 7.23, "c": 10.465, "alpha": 92.8, "beta": 96.11, "gamma": 95.4}, "sites": [["Li", "1a", 0, 0, 0], ["Au", "1e", 0.5, 0.5, 0], ["I", "2i", 0.0679, 0.31, 0.8332], ["I", "2i", 0.3986, 0.1123, 0.5935], ["I", "2i", 0.4875, 0.7869, 0.8486]], "relaxed_in": "r²SCAN+rVV10", "starting_structure": "a guess, made by putting other elements into another crystal's structure, and relaxing or resizing it with learned potentials"}, "values": {"sites": {"Li": {"Vzz_1e21_V_per_m2": 0.071, "asymmetry": 0.65, "isotope": "7Li", "quadrupole_coupling_size_MHz": 0.069, "highest_NQR_line_MHz": 0.037}, "Au": {"Vzz_1e21_V_per_m2": 7.55, "asymmetry": 0.56, "Vzz_axis": "at 89° to its shortest bond (to I)", "isotope": "197Au", "quadrupole_coupling_size_MHz": 99.9, "highest_NQR_line_MHz": 52.4}, "I1": {"Vzz_1e21_V_per_m2": 71.3, "asymmetry": 0.39, "isotope": "127I", "quadrupole_coupling_size_MHz": 1185, "highest_NQR_line_MHz": 346}, "I2": {"Vzz_1e21_V_per_m2": 122, "asymmetry": 0.07, "isotope": "127I", "quadrupole_coupling_size_MHz": 2024, "highest_NQR_line_MHz": 606}, "I3": {"Vzz_1e21_V_per_m2": 80.3, "asymmetry": 0.05, "isotope": "127I", "quadrupole_coupling_size_MHz": 1335, "highest_NQR_line_MHz": 400}}}, "ground_state": {"method": "r²SCAN+rVV10", "program": "dft", "energy_above_hull_meV_per_atom": 30, "magnetic_order": "none"}, "notes_on_the_results": {"notes": ["By Löwdin's projections in the DFT code, Au's d orbitals hold 9.54 electrons, and dxy + dx²−y² − (dxz + dyz)/2 − dz² is −0.36, with z along the axis of Vzz. These counts move charge from anions to cations, so they compare only between sites with like neighbours, and to about 0.03 electron. A positive imbalance makes Vzz more positive, but uneven p orbitals, which aren't counted, often outweigh it.", "The gradient at Au is less sure than the known error says. Those of linear gold(I) were 11 to 38% too small, and those of square-planar gold(III) up to 1.9 mm/s off, most of all where the measured one is near zero.", "The remaining notes are on the crystal's structure and ground state.", "In our tests on compounds of Rh, Ir, Pd, Pt or Au with oxygen or a halogen, so narrow a gap in r²SCAN+rVV10 was typically 45 to 65% narrower than HSE06's, which may itself be too wide."]}, "run_times": {"this_property": ["r²SCAN+rVV10 single point with electric field gradients (8 atoms, 126 k-points): 38 s on 4 vCPUs (Intel Xeon).", "r²SCAN+rVV10 single point (8 atoms, 126 k-points): 20 s on 16 vCPUs (Intel Xeon).", "Together these used 7.9 vCPU-minutes."]}}